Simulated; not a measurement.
{"formula": "KCrF3", "space_group": "C2/m", "property": "electronic permittivity and Born charges", "method": {"name": "HSE06 perturbation theory, with the ions held, on the structure from r²SCAN+U (U = 1 eV on Cr), in its magnetic order", "program": "dft", "known_error": "In our tests of HSE06 on 15 magnetic insulators, beside four in which it gave no value or didn't finish, the electronic permittivity was typically 6% from the measured one, and no crystal's mean error was much over 10%, except in two compounds of Eu, whose values were 20 and 51% too high."}, "notes": ["The indices and the reflectance, at normal incidence, hold well below the gap and above the vibrations, and the polarisability is by Clausius and Mossotti's relation. A single permittivity is a mean over directions, and the single index and the reflectance follow from the mean electronic permittivity. The principal indices are listed lowest first, and the birefringence is their spread.", "Tensors have x along a and y in the plane of a and b, and a Born tensor is that of the atom at its site's listed position, with a row for each direction of the field. An element's sites are numbered in the structure's order.", "The structure's stability wasn't tested in HSE06.", "The remaining notes are on the crystal's structure and ground state.", "In our tests on five chlorides and bromides, the gap in r²SCAN with a U was up to 1.5 eV too narrow. We have tested no fluoride, whose gap may be several eV too narrow.", "r²SCAN+U can choose the wrong magnetic order, or give one to a crystal that really has none."], "caution": "The crystal's structure or ground state is in some doubt; see the notes after the results.", "values": {"electronic_permittivity": 2.27, "refractive_index": 1.51, "principal_refractive_indices": [1.478, 1.516, 1.523], "birefringence": 0.044, "reflectance_below_the_gap": 0.041, "electronic_polarisability_Å3_per_formula_unit": 5.16, "electronic_permittivity_tensor": [[2.19, 0, 0], [0, 2.32, 0], [0, 0, 2.3]], "born_charges_e": [{"site": "K", "mean": 1.2, "tensor": [[1.17, 0, 0], [0, 1.24, 0], [-0.01, 0, 1.19]]}, {"site": "Cr1", "mean": 2.2, "tensor": [[2.26, 0, -0.15], [0, 2.4, 0], [-0.06, 0, 1.96]]}, {"site": "Cr2", "mean": 2.19, "tensor": [[2.27, 0, 0.06], [0, 1.91, 0], [-0.1, 0, 2.4]]}, {"site": "F1", "mean": -1.16, "tensor": [[-0.81, 0, 0.01], [0, -1.83, 0], [0, 0, -0.82]]}, {"site": "F2", "mean": -1.09, "tensor": [[-1.8, 0, 0], [0, -0.74, 0], [-0.01, 0, -0.74]]}, {"site": "F3", "mean": -1.15, "tensor": [[-0.82, 0, 0.04], [0, -0.83, 0], [0.09, 0, -1.81]]}]}, "structure": {"cell": {"a": 7.893, "b": 8.657, "c": 5.813, "beta": 132.88}, "sites": [["K", "4g", 0, 0.2477, 0], ["Cr", "2c", 0, 0, 0.5], ["Cr", "2d", 0, 0.5, 0.5], ["F", "4h", 0, 0.2278, 0.5], ["F", "4i", 0.2071, 0, 0.4138], ["F", "4i", 0.3127, 0, 0.0447]], "relaxed_in": "r²SCAN+U (U = 1 eV on Cr)", "starting_structure": "a measured one from the Crystallography Open Database"}, "ground_state": {"method": "r²SCAN+U", "program": "dft", "energy_above_hull_meV_per_atom": 43, "magnetic_order": "antiferromagnetic"}, "notes_on_the_results": {"notes": ["The remaining notes are on the crystal's structure and ground state.", "The lowest calculated mixture of competing phases rests on the fitted energy of Cr, with which that metal's compounds are usually off by 0.1 eV for each of its atoms, and seldom by over 0.3. Alloys and other metal-rich compounds of Cr are left out in r²SCAN+U, and one of them might lower the mixture."]}, "run_times": {"this_property": ["HSE06 single point (20 atoms, 18 k-points, spin-polarised): 2.2 min on 16 vCPUs (AMD EPYC).", "HSE06 DFPT permittivity and Born charges with their ground state (20 atoms, 18 k-points, further k-points of its own for the field's response, spin-polarised): 2.6 min on 32 vCPUs (Intel Xeon).", "Together these used 2.0 vCPU-hours."]}}